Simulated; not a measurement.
{"formula": "Ga2Al2As2O9", "space_group": "Pbam", "property": "point defect", "of": {"defect": "O vacancy", "site": ["O", "2c", 0, 0.5, 0]}, "method": {"name": "HSE06 supercell at one k-point, with the atoms held where r²SCAN left them after a search in PBEsol, and corrected for its size", "program": "VASP 6.6.1, with our DFT code for the band gap and the permittivities, and pydefect 0.10.1 for the correction", "known_error": "Seven anion vacancies' levels were 0.5 eV from measured ones on average."}, "notes": ["Only the nearest neighbours are listed, so longer bonds may be left out.", "The remaining notes are on the crystal's structure and ground state.", "The gap in r²SCAN is typically 20 to 30% too narrow, by our tests."], "caution": "Some of these results are doubtful; see the notes after them.", "values": {"host_band_gap_eV": 5.0, "stable_charges": [2, 0, -1, -2], "transition_levels": [{"charges": "+2/0", "above_valence_band_eV": 2.27, "below_conduction_band_eV": 2.73}, {"charges": "0/-1", "above_valence_band_eV": 4.52, "below_conduction_band_eV": 0.48}, {"charges": "-1/-2", "above_valence_band_eV": 4.57, "below_conduction_band_eV": 0.42}]}, "structure": {"cell": {"a": 7.787, "b": 7.935, "c": 5.645}, "sites": [["Ga", "4g", 0.1559, 0.3376, 0], ["Al", "4e", 0, 0, 0.245], ["As", "4h", 0.1892, 0.6851, 0.5], ["O", "2c", 0, 0.5, 0], ["O", "4g", 0.1177, 0.8988, 0], ["O", "4h", 0.1354, 0.9082, 0.5], ["O", "8i", 0.1501, 0.1942, 0.2664]], "relaxed_in": "r²SCAN", "starting_structure": "a guess, made by putting other elements into another crystal's structure, and relaxing or resizing it with learned potentials"}, "ground_state": {"method": "r²SCAN", "program": "our DFT code", "energy_above_hull_meV_per_atom": 0, "magnetic_order": "none"}, "notes_on_the_results": {"notes": ["Charges from +2 to −2 were calculated, in a supercell of 60 atoms whose images lie 9.6 Å apart. There, at one mean-value k-point, away from Γ, VASP relaxed 16 defect structures with PBEsol, and then, with r²SCAN, the best at each charge that the defect held. A relaxation stops, often at its first step in the second functional, once it is predicted to gain under 4 meV more in the first or 8 meV in the second, and that gain is counted. One that runs out of steps may have up to 50 meV left. The size correction (after Kumagai and Oba) uses a static permittivity of 10.0 to 11.3 by axis. Of three sites it is on the one that is lowest at a charge of +2, by 1.48 and 1.59 eV in PBEsol. Its other charges were started only there, and on another site its levels may differ. Of the four sites that O has, only three were calculated.", "VASP then ran HSE06 on five of the defect's structures and on the perfect cell, with the atoms held. Those are the states that were stable in r²SCAN or might become so, and the hybrid hasn't tested any other charge. The valence-band top is the perfect cell's highest level, moved by r²SCAN's step from its k-point to the true top, and the gap of 5.0 eV is HSE06's by our DFT code.", "As the Fermi level rises through the gap, the defect's charge goes from +2 to 0, then −1, then −2. (+2/0) lies 2.27 eV above the valence-band top and 2.73 eV below the conduction-band bottom. It takes more than one electron at once (negative U), and there the charge +1 lies 1.14 eV higher. (0/−1) lies 4.52 eV above the valence-band top and 0.48 eV below the conduction-band bottom. (−1/−2) lies 4.57 eV above the valence-band top and 0.42 eV below the conduction-band bottom.", "Counting from the valence-band top, the study from r²SCAN's energies, in the same gap, has (+2/0) at 2.21 eV; (0/−1) at 4.32 eV; (−1/−2) at 4.49 eV.", "At a charge of +2, one Ga atom nearby moves 1.7 Å away from the site, and then has 5 O at 1.84 to 2.14 Å, while one other Ga atom moves 1.7 Å away from the site. At a charge of 0, its 2 nearest Ga (at first 1.77 Å away) move about 0.35 Å inwards. At a charge of −1, with one unpaired electron and 64% of the atoms' spin on two Ga, its 2 nearest Ga (at first 1.77 Å away) move about 0.25 Å inwards. At a charge of −2, its 2 nearest Ga (at first 1.77 Å away) move about 0.2 Å inwards.", "The charge −1 is stable by only 0.03 eV, which is within this method's error, so it may not be stable at all. In the study in r²SCAN, the last electron at a charge of −1 and −2 is bound hardly more deeply, if at all, than one that traps itself in the perfect crystal, which gains 0.58 eV with its self-interaction avoided. So it may belong or pass to the host, and those charges may not be stable. HSE06 often makes so wide a gap too narrow, by a few tenths of an eV or, in the widest, by over 2 eV, so levels may lie further from one edge or both than is given, and one just inside the true gap may be missed."]}, "run_times": {"this_property": ["Our DFT code, r²SCAN single point (30 atoms, 24 k-points): 20 s on 4 vCPUs (Intel Xeon).", "Our DFT code, HSE06 single point with band energies (30 atoms, 16 k-points, bands at 2 k-points): 2.4 min on 16 vCPUs (Intel Xeon).", "Our DFT code, r²SCAN single point with band energies (30 atoms, 54 k-points, bands at 4 k-points): 34 s on 4 vCPUs (Intel Xeon).", "Our DFT code, r²SCAN DFPT Γ-point phonons, permittivity and Born charges with their ground state (30 atoms, 24 k-points, further k-points of its own for the field's response): 80 s on 16 vCPUs (Intel Xeon).", "pydefect, finite-size charge corrections, 20 runs: 2 to 4 s each on 4 vCPUs, summing to 45 s.", "Its runs, timed or not, include those on the perfect crystal, and the semilocal search for the defect's structures."]}}